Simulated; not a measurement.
{"formula": "CsBSe3", "space_group": "P2_1/c", "property": "effective masses", "method": {"name": "r²SCAN+rVV10 without spin–orbit coupling or phonons, as the bare bands' conductivity masses, averaged over each edge's carriers at 300 K", "program": "The DFT code and BoltzTraP2 26.3.1", "known_error": "In our tests against HSE06 with spin–orbit coupling, r²SCAN's mean masses were 8% off for the electrons of 12 semiconductors and 13% off for the holes of nine, which were mostly too light."}, "notes": ["A carrier's mass is the harmonic mean over directions.", "The distance to the next band is the least at one k-point, among the states within 0.1 eV of the edge.", "Coordinates of k are in the reciprocal axes of the conventional cell.", "The remaining notes are on the crystal's structure and ground state.", "The gap in r²SCAN+rVV10 is typically 20 to 30% too narrow, by our tests."], "values": {"electron_mass_mₑ": 2.7, "electron_masses_by_direction_mₑ": {"at 19° from c": 2.2, "along b": 2.2, "at 19° from the normal to the bc plane": 5.3}, "electron_density_of_states_mass_mₑ": 4.0, "effective_density_of_conduction_states_at_300_K_per_cm3": 2e+20, "conduction_bottom_at": "near k = (0.2, 0, 0.33)", "distance_to_the_next_conduction_band_eV": 0.0, "hole_mass_mₑ": 1.4, "hole_masses_by_direction_mₑ": {"at 7° from the normal to the bc plane": 1.1, "along b": 1.4, "at 7° from c": 2.1}, "hole_density_of_states_mass_mₑ": 2.0, "effective_density_of_valence_states_at_300_K_per_cm3": 7e+19, "valence_top_at": "near k = (0.06, 0, −0.16)", "distance_to_the_next_valence_band_eV": 0.1}, "structure": {"cell": {"a": 7.515, "b": 12.747, "c": 6.162, "beta": 107.02}, "sites": [["Cs", "4e", 0.241, 0.0768, 0.2879], ["B", "4e", 0.2011, 0.7297, 0.1542], ["Se", "4e", 0.0437, 0.6935, 0.8315], ["Se", "4e", 0.2959, 0.5923, 0.3189], ["Se", "4e", 0.4382, 0.6824, 0.6622]], "relaxed_in": "r²SCAN+rVV10", "starting_structure": "a measured one from the Crystallography Open Database"}, "ground_state": {"method": "r²SCAN+rVV10", "program": "dft", "energy_above_hull_meV_per_atom": 0, "magnetic_order": "none"}, "run_times": {"this_property": ["r²SCAN+rVV10 single point with band energies, 6 runs (20 atoms, 20 k-points): from 15 s (bands at 38 k-points) to 50 s (bands at 320 k-points) on 16 vCPUs (AMD EPYC), summing to 3.5 min.", "r²SCAN+rVV10 single point with band energies (20 atoms, 20 k-points, bands at 2 k-points): 19 s on 4 vCPUs (AMD EPYC).", "BoltzTraP2, band interpolation and Boltzmann transport (20 atoms, 8 bands, 572 irreducible k-points): 20 s on 4 vCPUs (AMD EPYC).", "Together these used 59 vCPU-minutes."]}}